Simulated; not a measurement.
{"formula": "Pd3(AsO4)2", "space_group": "P-1", "property": "band gap under pressure", "method": {"name": "r²SCAN, from cells of slightly less and more volume with the shape and atoms relaxed, at 0 K", "program": "dft", "known_error": "In our tests of r²SCAN on nine mostly stiff crystals without moments, the gap's dE/d ln V was on average 1.0 eV from the measured one and its dE/dP 7 meV per GPa, though a soft crystal's error per GPa can be many times that."}, "caution": "Some of these results are doubtful; see the notes after them.", "values": {"gap_slope_with_pressure_meV_per_GPa": null, "gap_slope_with_log_volume_eV": null, "least_direct_gap_slope_with_log_volume_eV": -1.01, "hydrostatic_bulk_modulus_GPa": 27.6}, "structure": {"cell": {"a": 5.269, "b": 6.293, "c": 6.382, "alpha": 75.84, "beta": 88.47, "gamma": 64.9}, "sites": [["Pd", "1a", 0, 0, 0], ["Pd", "2i", 0.253, 0.182, 0.3327], ["As", "2i", 0.3353, 0.3143, 0.7938], ["O", "2i", 0.1392, 0.5908, 0.6369], ["O", "2i", 0.1648, 0.2322, 0.0152], ["O", "2i", 0.3542, 0.7026, 0.1326], ["O", "2i", 0.3597, 0.0973, 0.6572]], "relaxed_in": "r²SCAN", "starting_structure": "a calculated one from the Open Quantum Materials Database"}, "ground_state": {"method": "r²SCAN", "program": "dft", "energy_above_hull_meV_per_atom": 72, "band_gap_eV": 0.99, "magnetic_order": "none"}, "notes_on_the_results": {"notes": ["With 2% less and more volume (steps of 0.02 in ln V), and the shape and atoms relaxed, the pressure changes by +0.58 and −0.52 GPa, which is a bulk modulus of 27.6 GPa. Each 1% of volume changes a by 0.30%, b by 0.90% and c by 0.06%, and the angles too.", "The r²SCAN gap changes by +7 meV when squeezed and by −23 meV when stretched. Those make no single slope, as the bottom of the conduction bands moves to another k-point when squeezed. The squeezed side alone gives a dE/d ln V of −0.33 eV and the stretched side −1.13, and neither counts as a result.", "The least direct gap changes by +18 meV when squeezed and by −23 meV when stretched, so its dE/d ln V is −1.01 eV and its dE/dP is 36.7 meV per GPa.", "The remaining notes are on the crystal's structure and ground state.", "In our tests on compounds of Rh, Ir, Pd, Pt or Au with oxygen or a halogen, so narrow a gap in r²SCAN was typically 45 to 65% narrower than HSE06's, which may itself be too wide."]}, "run_times": {"this_property": ["r²SCAN relaxation in a fixed cell, 11 runs (13 atoms, 216 k-points): from 13 s (2 steps) to 44 s (5 steps) on 16 vCPUs, summing to 4.2 min.", "r²SCAN single point with band energies, 3 runs (13 atoms): from 9 s (140 k-points, bands at 107 k-points) to 12 s (120 k-points, bands at 106 k-points) on 16 vCPUs (AMD EPYC), summing to 30 s.", "Together these used 75 vCPU-minutes."]}}